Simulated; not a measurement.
{"formula": "Ti3Nb2MoB4", "space_group": "Amm2", "property": "relaxed structure and formation energy", "method": {"name": "r²SCAN", "program": "dft", "known_error": "On alloys and other crystals with few anions or none in our tests, it missed measured formation enthalpies by 0.05 eV per atom and volumes by 1.5% on average. Its competing phases and elements may have used any of our builds. Put on one zero, their energies agreed within 0.13 meV per atom in nine of ten, but about one magnetic run in fifty ended in another state."}, "notes": ["A learned potential took the relaxation's first steps, and DFT finished it. No distortion of lower symmetry was looked for, except any that an order of spins or orbitals brings, so the crystal may be unstable against one.", "The hull is built from a list of measured and predicted phases of these elements, in the same method. Most of those were relaxed by a learned potential and then loosely by DFT, which in a few left the potential's cell as it was.", "In our tests the cohesive energies of 22 transition metals missed by 0.4 eV per atom on average, and a compound carries its elements' errors in proportion.", "The states at the Fermi level are averaged over about 0.1 eV.", "A label such as Ti1 counts that element's sites, in the structure's order.", "The formation energy is relative to ω-Ti (lower in r²SCAN than its usual form), bcc Nb, bcc Mo and α-rhombohedral B.", "Our list of phases has no other structure of this formula, so none was compared."], "values": {"formation_energy_eV_per_atom": -0.703, "energy_above_hull_meV_per_atom": 32, "cohesive_energy_eV_per_atom": 6.43, "band_gap_eV": 0.0, "states_at_fermi_level_per_eV_per_atom": 0.55, "unenhanced_sommerfeld_coefficient_mJ_per_K2_per_mol_of_atoms": 1.3, "density_g_per_cm3": 6.57, "volume_Å3_per_atom": 11.85, "magnetic_order": "none", "dimensions_of_bonding": 3, "is_polar": true, "nearest_neighbours_Å": {"B–B": 1.79, "Mo–B": 2.38, "Ti–B": 2.39, "Nb–B": 2.41}, "neighbours": {"Ti1": "6 B (4 at 2.39 and 2 at 2.46 Å), 6 Ti (4 at 2.78 and 2 at 3.22 Å), 1 Mo at 3.04 Å and 4 Nb (2 at 3.14 and 2 at 3.18 Å)", "Ti2": "4 B at 2.44 to 2.52 Å, 2 Mo at 2.74 Å, 4 Nb (2 at 2.74 and 2 at 2.75 Å) and 4 Ti (2 at 2.78 and 2 at 3.22 Å)", "Nb": "6 B (2 at 2.41, 2 at 2.42 and 2 at 2.46 Å), 6 Ti (4 at 2.74 to 2.75 and 2 at 3.14 to 3.18 Å), 3 Nb (1 at 3.09 and 2 at 3.22 Å) and 2 Mo at 3.15 Å", "Mo": "6 B (4 at 2.38 and 2 at 2.43 Å), 5 Ti (4 at 2.74 and 1 at 3.04 Å), 4 Nb at 3.15 Å and 2 Mo at 3.22 Å", "B1": "1 B at 1.84 Å, 4 Nb at 2.42 Å, 2 Mo at 2.43 Å and 2 Ti at 2.45 Å", "B2": "1 B at 1.84 Å, 4 Nb at 2.41 Å and 4 Ti (2 at 2.46 and 2 at 2.49 Å)", "B3": "1 B at 1.79 Å, 2 Mo at 2.38 Å, 4 Ti (2 at 2.39, 1 at 2.44 and 1 at 2.52 Å) and 2 Nb at 2.46 Å"}, "lowest_mixture_of_other_formulas": [{"formula": "TiB", "space_group": "Pnma", "share_of_atoms": 0.4, "formation_energy_eV_per_atom": -0.893, "structure_is_from": "the Materials Project"}, {"formula": "TiNbB2", "space_group": "Amm2", "share_of_atoms": 0.4, "formation_energy_eV_per_atom": -0.88, "structure_is_from": "the Materials Project"}, {"formula": "NbMo", "space_group": "Pm-3m", "share_of_atoms": 0.2, "formation_energy_eV_per_atom": -0.13, "structure_is_from": "OQMD"}], "energy_above_that_mixture_meV_per_atom": 32}, "structure": {"cell": {"a": 3.219, "b": 8.599, "c": 8.56}, "sites": [["Ti", "2a", 0, 0, 0], ["Ti", "4e", 0.5, 0.2478, 0.4251], ["Nb", "4d", 0, 0.1797, 0.6754], ["Mo", "2a", 0, 0, 0.355], ["B", "2b", 0.5, 0, 0.5673], ["B", "2b", 0.5, 0, 0.7828], ["B", "4e", 0.5, 0.104, 0.1787]], "relaxed_in": "r²SCAN", "before_relaxation": {"source": "a calculated one, made by putting other elements into a structure from the Materials Project or the Crystallography Open Database and relaxing it with the learned potential PET-OMat", "space_group": "Amm2", "cell": {"a": 3.22, "b": 8.649, "c": 8.589}, "sites": [["Ti", "2a", 0, 0, 0], ["Ti", "4e", 0.5, 0.2492, 0.4262], ["Nb", "4d", 0, 0.18, 0.6752], ["Mo", "2a", 0, 0, 0.3556], ["B", "2b", 0.5, 0, 0.5663], ["B", "2b", 0.5, 0, 0.7833], ["B", "4e", 0.5, 0.1033, 0.1792]]}}, "notes_on_the_results": {"notes": ["No lower state came from starting with parallel or opposed spins."]}, "run_times": {"relaxation_and_ground_state": ["The learned potential PET-MAD, first guess at the structure, which DFT may not use (10 atoms): 14 s on 4 vCPUs (AMD EPYC).", "r²SCAN single point, 8 runs (10 atoms): from 9 s (72 k-points, spin-polarised) to 26 s (704 k-points) on 4 vCPUs (AMD EPYC), summing to 2.1 min.", "r²SCAN single point, 5 runs (spin-polarised, light settings): from 8 s (10 atoms, 252 k-points) to 24 s (20 atoms, 128 k-points) on 16 vCPUs (AMD EPYC), summing to 85 s.", "r²SCAN relaxation (10 atoms, 288 k-points, 6 steps): 10 s on 16 vCPUs (AMD EPYC).", "r²SCAN single point with band energies (10 atoms, 384 k-points, bands at 283 k-points): 10 s on 16 vCPUs (AMD EPYC).", "Together these used 37 vCPU-minutes."]}}